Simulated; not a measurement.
{"step": "SiN(C(CH3)(NCH(CH3)2))(CH(CH3)2)* → iPr-amd* + Si*", "abbreviations": {"iPr-amd": "N,N'-diisopropylacetamidinate, C8H17N2"}, "face": "NiSi(010)", "about": "Part of a network of reactions for the thermal atomic layer deposition of NiSi on itself. The slab was cut from the crystal at rev-vdW-DF2's lattice (a = 5.156, b = 3.364, c = 5.600 Å), and is 6.7 Å thick, with its lowest 40% of atoms held and Ni and Si outermost. In rev-vdW-DF2 its surface energy is 16% above that of the lowest face that was tried, (111), at chemical potentials midway between those of the film's equilibria with its two neighbouring solids. In rev-vdW-DF2's tests of this slab with Cl, CO and an adatom, a finer k-mesh than the energies' moved an energy of adsorption by up to 0.01 eV (0.9%), a wider cell (where the site was the same) by 0.05 eV (3.9%), and more held layers by 0.03 eV (2.3%), where the percentages are of those energies' mean size. Large adsorbates in the wide cell also shift the top atoms sideways, by up to 0.5 Å, which those tests don't cover. ", "method": "Plane-wave PAW DFT in our DFT code. rev-vdW-DF2 made the structures and vibrations, from starts that learned potentials proposed, and r²SCAN+rVV10, optB88-vdW and RPBE are single points on those structures. optB88-vdW is close kin to rev-vdW-DF2, so their agreement shows little, and RPBE has no dispersion, so it binds large fragments too weakly. A star marks what is adsorbed. Each fragment is alone in its cell on a clean face, where a film that grows is crowded and rough. Energies are electronic, with no zero-point energy unless they say so. The slab is Ni60Si60, with its lowest 48 atoms held, in a cell of 1.73 nm² by 25 Å, with a dipole correction. Its k-mesh is 2×2 shifted for structures and 3×3 shifted for energies, which are extrapolated from a Gaussian smearing of 0.2 eV. Each energy had a search for lower electronic states. rev-vdW-DF2's also tested for a magnet, and the other methods have spin only where it found one. Wavenumbers are with the slab held still, so by the reduced mass the stretch of a bond to one of its atoms is too low, by up to about half where that atom is much the lighter. Reactants and products are each at their lowest found, and apart, from runs that aren't among those timed here. Atoms count as bonded within 1.22 times the sum of their covalent radii plus 0.1 Å, and hollows of different stacking aren't told apart.", "search": "The learned potential PET-MAD began 18 scans and 40 guesses with the bonds half made, and refined the lowest, which it also tried at 24 other places. Another learned potential climbed from 32 copies of the lowest tops. DFT tried 2 of the lowest paths, and a lower one may exist. Moves between sites and conformers are taken to be faster than the step. One calculator jumped between all these structures, which is the likely cause of any warning on its trajectory's energy.", "known_errors": ["Against 15 barriers of small molecules on Ru, Rh, Ir and NiAl, derived from measurements (three are those of functionals that match molecular beams, one of them RPBE), the mean absolute error was 0.41 eV (46% of the mean size) in rev-vdW-DF2, 0.50 (55%) in r²SCAN+rVV10, 0.35 (39%) in optB88-vdW and 0.16 (18%) in RPBE. On average rev-vdW-DF2 put the 7 from the gas 0.56 eV (77%) too low, the 5 splittings on the surface 0.29 eV (31%) too low and the 3 recombinations 0.28 eV (22%) too high. In rev-vdW-DF2, 29 differences between them of over 0.2 eV (0.87 on average) were 58% off, and 86% had the right sign. So rev-vdW-DF2 missed our pass mark (0.2 eV and 25%, with differences under 50% off and 85% right in sign). RPBE met it. Trends between faces are barely tested. No measured case had a halogen, a precursor or a large ligand, or was on Mo or a silicide.", "A random 162 steps were searched again on PET-MAD alone, about three times as hard and from another seed. In rev-vdW-DF2 its top was over 0.1 eV lower (about 14% of a typical barrier) in 24, and that much higher in 11. Only 10 of the lower ones were converged saddles that lead to the products, and those were at most 0.5 eV lower.", "As a test of the program alone, VASP made r²SCAN+rVV10 single points on the same structures for 1099 steps of smaller fragments without spin. Its barriers differed from our DFT code's by a mean 0.004 eV (0.6% of their mean size), and by at most 0.03."], "outcome": "The top is a saddle that was converged on DFT's forces, with a negative curvature along its mode. DFT relaxations from its two sides gave the structures before and after it. Those could stop at 0.05 eV/Å, so either may be a shelf and no true minimum.", "top_above_the_reactants_eV": {"rev-vdW-DF2": 0.52, "r²SCAN+rVV10": 0.46, "optB88-vdW": 0.59, "RPBE": 0.67, "range": "0.21 eV, 38% of their mean size (0.13 eV without RPBE)"}, "reaction_energy_eV": {"rev-vdW-DF2": -0.24, "r²SCAN+rVV10": -0.35, "optB88-vdW": -0.3, "signs": "differ, but only by RPBE's"}, "rates": {"about": "By transition-state theory, at kT/h over the highest in free energy of the top and the two sides, with no tunnelling, diffusion or count of equivalent paths. Where two fragments meet, a constant is per site, and is to be multiplied by both coverages. The adsorbate's atoms vibrate harmonically on a rigid slab, with imaginary modes and those under 50 cm⁻¹ raised to that, which understates the entropy of what is loosely bound.", "°C": [200, 300, 400], "forward": {"rev-vdW-DF2_zero_point_change_to_the_top_eV": -0.03, "rev-vdW-DF2_prefactor_over_the_top_at_300_°C_per_s": "1.3e+12", "log10_rate_constant_per_s": {"rev-vdW-DF2": [7.0, 7.9, 8.5], "r²SCAN+rVV10": [7.6, 8.4, 9.0], "optB88-vdW": [6.1, 7.2, 7.9], "RPBE": [5.3, 6.5, 7.3], "range": [2.3, 1.9, 1.7], "range_without_RPBE": [1.5, 1.2, 1.1]}}, "backward": {"rev-vdW-DF2_zero_point_change_to_the_top_eV": -0.01, "rev-vdW-DF2_prefactor_over_the_top_at_300_°C_per_s": "1.7e+12", "log10_rate_constant_per_s": {"rev-vdW-DF2": [4.3, 5.7, 6.7], "r²SCAN+rVV10": [3.8, 5.3, 6.3], "optB88-vdW": [2.8, 4.5, 5.6], "RPBE": [9.1, 9.7, 10.1], "range": [6.3, 5.2, 4.5], "range_without_RPBE": [1.5, 1.2, 1.1]}}}, "in_rev-vdW-DF2": {"apart": {"SiN(C(CH3)(NCH(CH3)2))(CH(CH3)2)*": "N to 1 Si; Si to 2 Ni and 4 Si", "iPr-amd*": "N to 1 Si (×2)", "Si*": "Si to 2 Ni and 3 Si"}, "along_the_path": {"before": {"eV_against_the_top_on_the_structures_mesh": -0.53, "parting_N17–Si18_Å": 1.85, "bonded": "N to 1 Si; Si to 2 Ni and 4 Si"}, "top": {"eV_against_the_top_on_the_structures_mesh": 0.0, "parting_N17–Si18_Å": 2.23, "bonded": "N to 1 Si; N to 1 Ni; Si to 3 Ni and 3 Si"}, "after": {"eV_against_the_top_on_the_structures_mesh": -0.35, "parting_N17–Si18_Å": 2.93, "bonded": "N to 1 Si; N to 1 Ni; Si to 3 Ni and 3 Si"}}, "at_the_top": {"bonds_to_the_slab_Å": {"N6–Si(s)": [1.84], "N17–Ni(s)": [2.25], "Si18–Si(s)": [2.33, 2.37, 2.66], "Si18–Ni(s)": [2.38, 2.5, 2.78]}, "own_bonds_Å": {"C1–C5": 1.51, "C5–N6": 1.34, "N6–C7": 1.5, "C7–C9": 1.53, "C7–C13": 1.53, "C5–N17": 1.35, "N17–Si18": 2.23, "N17–C19": 1.51, "C19–C21": 1.52, "C19–C25": 1.53}, "bader_charge_e": -0.4, "bader_charges_e": {"C1": 0.02, "C5": 0.96, "N6": -1.39, "C7": 0.31, "C9": 0.02, "C13": 0.01, "N17": -1.13, "Si18": 0.33, "C19": 0.32, "C21": 0.01, "C25": 0.01}, "work_function_eV": {"clean": 5.02, "with_it": 3.75}, "d_band_centre_of_the_bonded_atoms_when_clean_eV": -2.11, "largest_move_of_a_slab_atom_Å": 0.52, "wavenumbers_cm-1": "60i 47 55 77 107 119 141 155 163 171 190 209 232 235 247 259 263 286 324 330 346 376 415 422 458 485 518 581 674 768 808 866 898 908 910 928 932 993 1000 1026 1086 1108 1115 1126 1153 1164 1284 1292 1312 1330 1344 1345 1355 1364 1369 1372 1414 1417 1419 1423 1433 1437 1440 1442 1450 1459 1473 2869 2873 2926 2934 2943 2946 2966 2974 2995 2995 3009 3011 3014 3021 3031 3068 3113", "structure_Å": "C1 0.00 0.00 4.19; H2 -0.13 -0.85 4.86; H3 -0.94 0.57 4.18; H4 0.77 0.65 4.60; C5 0.31 -0.40 2.77; N6 0.71 0.56 1.91; C7 1.22 1.89 2.36; H8 1.47 2.38 1.41; C9 2.56 1.78 3.10; H10 3.26 1.16 2.52; H11 2.48 1.36 4.11; H12 3.00 2.79 3.19; C13 0.20 2.81 3.05; H14 0.54 3.85 2.93; H15 -0.79 2.73 2.56; H16 0.09 2.62 4.12; N17 0.08 -1.66 2.31; Si18 -1.56 -1.62 0.80; C19 -0.13 -2.71 3.37; H20 0.50 -2.41 4.22; C21 0.38 -4.08 2.96; H22 0.29 -4.77 3.81; H23 1.44 -4.04 2.65; H24 -0.21 -4.51 2.13; C25 -1.59 -2.81 3.85; H26 -2.04 -1.82 4.05; H27 -2.21 -3.31 3.10; H28 -1.63 -3.40 4.77; Si(s) 0.93 0.16 0.12; Ni(s) 0.70 -2.10 0.20; Si(s) -0.82 -2.70 -1.52; Ni(s) -3.15 -1.79 -1.47; Ni(s) -0.98 -0.38 -1.30; Si(s) -2.95 0.14 0.20; Si(s) -2.60 -3.62 0.07"}}, "notes": ["Whatever has over nine atoms other than H is in a wider cell than the rest. Each energy is taken against its own cell's clean slab."], "doubts": ["Some of these results are doubtful; see the notes after them."], "notes_on_the_results": {"doubts": ["SiN(C(CH3)(NCH(CH3)2))(CH(CH3)2)* moves distant atoms of the slab by up to 0.48 Å, so its energy may include a change of the face itself.", "The top moves distant atoms of the slab by up to 0.52 Å, so its energy may include a change of the face itself."]}, "run_times": ["a search for a fragment's poses with the learned potential PET-MAD (148 atoms): 1,384 s on 16 vCPUs (AMD EPYC).", "a search for a step's saddles with the learned potential PET-MAD (148 atoms): 2,167 s on 16 vCPUs (AMD EPYC).", "rev-vdW-DF2 search for a saddle and its ends in our DFT code, with the learned potential PET-MAD choosing the steps (148 atoms): 2,610 s on 16 vCPUs (AMD EPYC).", "rev-vdW-DF2 relaxation of a slab in our DFT code (120 atoms): 128 s on 16 vCPUs (Intel Xeon).", "rev-vdW-DF2 single point on a slab in our DFT code, with a search for lower electronic states, 3 runs (120 to 148 atoms): 95 to 777 s each on 16 vCPUs (AMD EPYC, Intel Xeon).", "r²SCAN+rVV10 single point on a slab in our DFT code, with a search for lower electronic states, 2 runs (120 to 148 atoms): 356 to 472 s each on 16 vCPUs (Intel Xeon).", "optB88-vdW single point on a slab in our DFT code, with a search for lower electronic states, 2 runs (120 to 148 atoms): 109 to 124 s each on 16 vCPUs (AMD EPYC).", "RPBE single point on a slab in our DFT code, with a search for lower electronic states, 2 runs (120 to 148 atoms): 103 to 119 s each on 16 vCPUs (Intel Xeon).", "searches for saddles and their ends with a learned potential, and not DFT (148 atoms): 53 s on one shared H100.", "rev-vdW-DF2 force constants of an adsorbate by finite differences in our DFT code, 5 runs (148 atoms): 1,132 to 2,258 s each on 16 vCPUs (AMD EPYC, Intel Xeon)."]}